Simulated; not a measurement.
{"formula": "Pd2AuGa", "space_group": "P4/mmm", "property": "electric field gradients and quadrupole couplings", "method": {"name": "r²SCAN", "program": "our DFT code", "known_error": "These runs use's own PAW data, which differ from the ground state's."}, "notes": ["The gradients are for atoms at rest. Vzz is the tensor's principal value of largest size. A coupling is the size of eQVzz/h, for the isotope's tabulated quadrupole moment Q (Stone, IAEA, INDC(NDS)-0833, 2021).", "Spin–orbit coupling is left out, which can move the gradients at and beside Au. In our tests it moved some heavy elements' by next to nothing, and Bi's in Bi₂Se₃ by over half."], "caution": "Some of these results are doubtful; see the notes after them.", "values": {"sites": {"Pd": {"Vzz_1e21_V_per_m2": -7.76, "asymmetry": 0.2, "isotope": "105Pd", "quadrupole_coupling_size_MHz": 124, "highest_NQR_line_MHz": 36.9}, "Au": {"Vzz_1e21_V_per_m2": -17.4, "asymmetry": 0.0, "Vzz_axis": "along c", "isotope": "197Au", "quadrupole_coupling_size_MHz": 231, "highest_NQR_line_MHz": 115}, "Ga": {"Vzz_1e21_V_per_m2": -1.61, "asymmetry": 0.0, "isotope": "69Ga", "quadrupole_coupling_size_MHz": 6.67, "highest_NQR_line_MHz": 3.34}}}, "structure": {"cell": {"a": 4.019, "c": 3.799}, "sites": [["Pd", "2e", 0, 0.5, 0.5], ["Au", "1a", 0, 0, 0], ["Ga", "1c", 0.5, 0.5, 0]], "relaxed_in": "r²SCAN", "starting_structure": "a calculated one from the Alexandria database"}, "ground_state": {"method": "r²SCAN", "program": "our DFT code", "energy_above_hull_meV_per_atom": 50, "magnetic_order": "none"}, "notes_on_the_results": {"notes": ["By Löwdin's projections in our DFT code, Au's d orbitals hold 9.65 electrons, and dxy + dx²−y² − (dxz + dyz)/2 − dz² is −0.03, with z along the axis of Vzz. These counts move charge from anions to cations, so they compare only between sites with like neighbours, and to about 0.03 electron. A positive imbalance makes Vzz more positive, but uneven p orbitals, which aren't counted, often outweigh it.", "The gradient at Pd is what is left of large parts that cancel. In our repeats of gradients over 0.3 × 10²¹ V/m² that passed our other checks, our DFT code's and VASP's sizes differed by over a quarter at 3 of 36 sites of Pd.", "The gradient at Au is less sure than the known error says. Those of linear gold(I) were 11 to 38% too small, and those of square-planar gold(III) up to 1.9 mm/s off, most of all where the measured one is near zero.", "At Pd and Ga, a coarser mesh of k-points may change the gradient by up to a quarter, or by 0.04 × 10²¹ V/m² where it is small."]}, "run_times": {"this_property": ["Our DFT code, r²SCAN single point with electric field gradients (4 atoms, 15,680 k-points): 2.0 min on 4 vCPUs (Intel Xeon).", "Our DFT code, r²SCAN single point with electric field gradients on a coarser k-mesh as a check (4 atoms, 6,000 k-points): 63 s on 4 vCPUs (Intel Xeon).", "Our DFT code, r²SCAN single point (4 atoms, 3,528 k-points): 13 s on 4 vCPUs (AMD EPYC).", "Together these used 13 vCPU-minutes."]}}